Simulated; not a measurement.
{"formula": "Ba6NiPd2Au", "space_group": "R3", "property": "orbital make-up of the electronic states", "method": {"name": "r²SCAN, with Löwdin's projections of the states", "program": "our DFT code", "known_error": "In our tests on 61 crystals, our DFT code and VASP agreed within 0.05 eV on a centre and 1 point on a share nine times in ten, but another choice of orbitals often changes a share by 10 to 60% of itself, and typically moves a centre by 0.1 eV, or by 0.3 for an early metal's d and 0.7 for a metal's p."}, "notes": ["Our DFT code projects the states on free atoms' orbitals, made orthogonal by Löwdin's method, and our own script averages over energy, so counts and shares are approximate.", "A shell's centre is the mean energy of the middle 80% of its filled states, over all its element's atoms, and its marks are the means around their 10% and 90% points. Its count includes its share of the bonds, so a formally empty shell has one too.", "Energies are from the Fermi level, and states are counted down to −12 eV, or −17 for Ba 5p. A shell may have gaps between its marks, so its centre is a mean and needn't be a level. Weight in a distant band can pull a mark far out, and the centre too.", "Densities of states are of both spins, and are converged to about 5%, except beside narrow peaks and in dips. Those at the Fermi level are averaged over about 0.1 eV, so beside a steep edge they take in its tail.", "The rest of the states lies in shells that aren't named, such as most elements' outer s, or in no orbital, as between the atoms. Most metals' empty p shells aren't projected on, so their neighbours' counts and shares take in part of that weight.", "The empty d shell of Ba is projected on for the shares, and not for the counts.", "The d shell of Ba is wide enough to take in part of the neighbours' states, so its weight at the Fermi level can be too high.", "These states are calculated without spin–orbit coupling, which would split Au 5d and Ba 5p."], "structure": {"cell": {"a": 7.892, "c": 22.342}, "sites": [["Ba", "9b", 0.0013, 0.3384, 0], ["Ba", "9b", 0.0091, 0.6903, 0.1711], ["Ni", "3a", 0, 0, 0.254], ["Pd", "3a", 0, 0, 0.0811], ["Pd", "3a", 0, 0, 0.5853], ["Au", "3a", 0, 0, 0.756]], "relaxed_in": "r²SCAN", "starting_structure": "a calculated one from the Alexandria database"}, "values": {"filled_shells": {"Ba 5p": {"electrons_per_atom": 6.0, "centre_eV": -14.12, "lower_mark_eV": -14.3, "upper_mark_eV": -14.0}, "Ni 3d": {"electrons_per_atom": 9.2, "centre_eV": -1.21, "lower_mark_eV": -1.3, "upper_mark_eV": -1.1}, "Pd 4d": {"electrons_per_atom": 9.7, "centre_eV": -2.71, "lower_mark_eV": -2.8, "upper_mark_eV": -2.5}, "Au 5d": {"electrons_per_atom": 9.9, "centre_eV": -4.7, "lower_mark_eV": -4.7, "upper_mark_eV": -4.7}}, "states_at_the_fermi_level_per_eV_per_atom": 0.65, "mean_states_per_eV_per_atom_in_ranges_from_the_fermi_level": {"−1.5 to 0 eV": 1.03, "−0.3 to 0 eV": 0.67, "0 to 0.3 eV": 0.51, "0 to 1.5 eV": 1.11}, "shares_at_the_fermi_level_percent": {"Ba 5d": 62, "Ni 3d": 3, "Pd 4d": 2, "the rest": 33}, "states_at_the_fermi_level_per_eV_per_atom_of_its_element": {"Ba 5d": 0.67, "Ni 3d": 0.17, "Pd 4d": 0.061, "Au 5d": 0.023}}, "ground_state": {"method": "r²SCAN", "program": "our DFT code", "energy_above_hull_meV_per_atom": 95, "magnetic_order": "none"}, "notes_on_the_results": {"notes": ["Within 1.5 eV of the Fermi level the density of states, per eV and atom and averaged over about 0.1 eV, is highest (4.80) at −1.20 eV. It stays above half of that from −1.33 to −1.12 eV. Within 1.5 eV of the Fermi level it is lowest (0.048) at −0.90 eV."]}, "run_times": {"this_property": ["Our DFT code, r²SCAN single point with density of states, 2 runs (10 atoms, 6×6×6 k-mesh, 10×10×10 k-mesh for the density of states): 94 s to 1.9 min each on 16 vCPUs.", "Of these, the runs added for the analysis of the shells (methods run: r²SCAN) used 25 vCPU-minutes.", "Of these, the runs added for the analysis of the Fermi level (methods run: r²SCAN) used 30 vCPU-minutes.", "A calculation may also rest on runs that weren't added for it."]}}